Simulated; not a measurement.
{"step": "the N vacancy + H₂ → 2 H on its cations, in a cell of charge +1", "site": "a vacancy of N", "place": "5.9 Å into the GaN from interface 2, the N face, (000-1), of GaN under SiO₂", "stack": "SiO₂ on the polar faces of GaN", "series": ["the reactions of one N vacancy (at N68, a vacancy of N) in a stack of SiO₂ on the polar faces of GaN, by the reagent", "the step the N vacancy + H₂ → 2 H on its cations, in a cell of charge +1, at the N vacancy of GaN in a stack of SiO₂ on the polar faces of GaN, by its depth at interface 1, the Ga face, (0001), of GaN under SiO₂"], "model": "The clean cell has 266 atoms and is 11.5 × 11.5 Å in the plane. It repeats 12 Å of GaN and 13 Å of amorphous SiO₂, with no vacuum. In the plane the GaN has r²SCAN's lattice constant (a = 3.184 Å). The film is one small, fully bonded network of about 2.3 g/cm³, which stands in for the glass. Interface 1 has 12 Ga–O bonds to the film. Interface 2 has seven N–Si and four N–Ga bonds to the film, with four Ga atoms in the film beside it. Both faces' bonding was chosen by counting electrons, to fill every bond and to offset the crystal's polarisation. The cell has one threefold Ga atom and three threefold O atoms. The cell is one of 48 networks that were annealed by switching bonds under a model of springs, with six H atoms on chosen sorts of site. The learned potential PET-MAD relaxed the lowest, and r²SCAN chose among eight for a low energy, a clean gap, a small field in the channel and a usual density. The cell was aged until 47 anneals and pushes with PET-MAD proposed nothing that r²SCAN put 0.01 eV lower. r²SCAN then relaxed its atoms and its period. A real interface has many local structures, and this is only one.", "method": "Plane-wave PAW DFT in our DFT code, with waves that fade out about a cutoff of 510 eV and end at 561, the one k-point (¼, ¼, ¼) and 0.01 eV of Gaussian smearing. A model of springs sketched routes for this step, with its possible partners and the sides from which they meet. A learned potential followed those, and proposed 3 routes. The meta-GGA r²SCAN took a single point at each one's top, and relaxed the ends of each, with all atoms free in a fixed lattice. It ran a climbing-image nudged elastic band of five inner images on 2 of them, and the one with about the lowest top is given, with a preference for the named bonds and for low ends. The screened hybrid HSE06 then relaxed that route's ends and band again. The values in the double range-separated hybrid HISS are single points on HSE06's structures. A charge's periodic images are removed by this study's own solution of Komsa and Pasquarello's model for layered dielectrics. A band edge is the bulk's in the same functional, lined up by the potential in its layer. Every functional's start, top and end were solved with a search for lower electronic states. This is one step at one site of one model, and another mechanism can be lower. The energies have no vibrations, tunnelling or temperature.", "known_errors": "Against 10 measured activation energies of H₂'s reaction with dangling bonds and of the H's loss, with zero-point terms, HSE06 was 0.35 eV off on average (16% of their size). That missed our marks, but beat predicting no change between like cases. The others' mean misses were: HISS 0.36 eV (17%), r²SCAN 0.39 eV (18%). At the Si and Ge of a channel, its barriers counted from H₂ in the gas were on average 0.33 eV too low (21%), and its energies to free an H atom 0.48 eV too high (18%). Some of the measured barriers count from H₂ dissolved in the oxide, which could move that first error by 0.1 eV (6%) either way. Those are all in Si, SiGe, SiC or SiO₂, and no other material's, passivant's or step's energy was checked. In 162 cases drawn at random, a wider search from another seed found a top over 0.1 eV lower in r²SCAN for 11, by up to 1.05 eV (65% of its barrier). In 124 cases, VASP's r²SCAN barrier on the same structures differed by 0.01 eV on average (0.9%).", "notes": ["In HSE06 and r²SCAN the start's H₂ is stretched, so it is bound to the site and not free."], "conventions": "The reaction energy is the end's less the start's. Each is this route's own local minimum, with the reactants or the products side by side, and their lowest form can lie well under it. Atoms keep their numbers in the clean stack, but for added ones and the site's own H, which follow those, and z runs across the layers. Each near atom is given in one periodic image, so a bond may cross the cell's edge. An IAO charge is an atom's charge in our DFT code's intrinsic atomic orbitals. This thin cell's gap is wider than the bulk's, so it can hold a carrier on atoms that it would leave in a thick layer.", "bonds_in_HSE06": {"broken": ["H267–H268"], "formed": ["Ga80–H268", "Ga83–H268", "Ga86–H267"]}, "barrier_eV": {"HSE06": 0.12, "HISS": 0.15, "r²SCAN": 0.07}, "reverse_barrier_eV": {"HSE06": 1.88, "HISS": 2.2, "r²SCAN": 1.87}, "reaction_energy_eV": {"HSE06": -1.76, "HISS": -2.06, "r²SCAN": -1.8}, "agreement_of_the_functionals": {"spread_of_the_barrier": "0.08 eV, or 67% of HSE06's barrier", "all_give_the_reaction_energy_one_sign": true}, "paths": {"HSE06": {"distance_along_it_angstrom": [0.0, 0.43, 0.87, 1.46, 1.95, 2.53, 3.04], "uncorrected_energy_eV": [0.0, 0.04, 0.11, -0.61, -1.3, -1.67, -1.77], "lengths_angstrom": {"Ga53–H267": [1.99, 1.83, 1.69, 1.58, 1.61, 1.68, 1.7], "Ga80–H268": [2.86, 2.6, 2.32, 1.9, 1.68, 1.67, 1.7], "Ga83–H267": [2.57, 2.55, 2.52, 2.52, 2.47, 2.54, 2.7], "Ga83–H268": [2.18, 2.17, 2.09, 1.99, 1.97, 1.8, 1.72], "Ga86–H267": [2.54, 2.45, 2.37, 2.34, 2.16, 1.82, 1.72], "H267–H268": [0.78, 0.8, 0.92, 1.48, 1.8, 1.87, 1.86]}}, "r²SCAN": {"distance_along_it_angstrom": [0.0, 0.34, 0.73, 1.3, 1.8, 2.41, 2.93], "uncorrected_energy_eV": [0.0, 0.02, 0.06, -0.5, -1.26, -1.69, -1.8], "lengths_angstrom": {"Ga53–H267": [1.94, 1.81, 1.69, 1.57, 1.59, 1.67, 1.7], "Ga80–H268": [2.8, 2.6, 2.35, 1.96, 1.68, 1.67, 1.69], "Ga83–H267": [2.56, 2.55, 2.51, 2.52, 2.46, 2.54, 2.7], "Ga83–H268": [2.17, 2.15, 2.09, 1.96, 1.96, 1.78, 1.71], "Ga86–H267": [2.52, 2.46, 2.39, 2.35, 2.18, 1.82, 1.72], "H267–H268": [0.78, 0.81, 0.9, 1.4, 1.76, 1.88, 1.87]}}}, "hydrogen's_vibrations_in_r²SCAN": {"moving_atoms_with_all_others_held": ["H267", "H268"], "harmonic_modes_per_cm": {"start": [447, 694, 884, 940, 1055, 3522], "top": ["324i", 647, 956, 1059, 1465, 2113], "end": [605, 729, 814, 1277, 1585, 1624]}, "zero_point_energy_to_add_eV": {"barrier": {"H": -0.081, "D": -0.057}, "reverse_barrier": {"H": -0.024, "D": -0.017}, "reaction_energy": {"H": -0.056, "D": -0.04}}}, "rates": {"about": "Estimates as (kT/h) exp(−barrier/kT), with any zero-point term above, and with no entropy or tunnelling. They are for atoms that already lie as at that end, so the supply of a reactant isn't in them. A barrier under 0.15 eV has none, nor has a path with no top between its ends, or an end that is held or that lies over a dip. The isotope ratio is from the harmonic partition functions of the modes above. An error of 0.1 eV is a factor of 18 at 125 °C, and of 6 at 400 °C.", "reverse at 125 °C": {"log10_per_second": {"HSE06": -10.6, "HISS": -14.6, "r²SCAN": -10.4}, "spread_in_decades": 4.2, "rate_over_that_with_D_for_every_moving_H": 1.4}, "reverse at 400 °C": {"log10_per_second": {"HSE06": -0.7, "HISS": -3.1, "r²SCAN": -0.7}, "spread_in_decades": 2.4, "rate_over_that_with_D_for_every_moving_H": 1.4}}, "electrons_in_HSE06": {"gap of GaN, eV": 3.21, "start": {"iao_charges": {"H267": 0.01, "H268": 0.04, "Ga86": 0.69, "Ga83": 0.69, "Ga80": 0.57, "Ga53": 0.87}, "localised orbitals over the valence edge of GaN": [{"eV": 0.35, "spin": "both", "filling": 1.0, "largest_shares": {"Ga80": 0.16, "H268": 0.11, "Ga83": 0.09, "Ga86": 0.08}}, {"eV": 3.52, "spin": "both", "filling": 0.0, "largest_shares": {"Ga86": 0.11, "H268": 0.05, "Ga80": 0.05, "Ga83": 0.04}}]}, "top": {"iao_charges": {"H267": -0.1, "H268": 0.06, "Ga86": 0.78, "Ga83": 0.71, "Ga80": 0.58, "Ga53": 0.81}, "localised orbitals over the valence edge of GaN": [{"eV": 0.64, "spin": "both", "filling": 1.0, "largest_shares": {"H268": 0.14, "H267": 0.14, "Ga80": 0.13, "Ga83": 0.07}}, {"eV": 3.45, "spin": "both", "filling": 0.0, "largest_shares": {"Ga86": 0.12, "H268": 0.08, "Ga80": 0.04, "Ga83": 0.04}}]}, "end": {"iao_charges": {"H267": -0.18, "H268": -0.18, "Ga86": 0.8, "Ga83": 0.81, "Ga80": 0.8, "Ga53": 0.8}, "localised orbitals over the valence edge of GaN": [{"eV": 3.84, "spin": "both", "filling": 0.0, "largest_shares": {"H267": 0.1, "H268": 0.1, "Ga80": 0.08, "Ga86": 0.08}}]}}, "ends_in_HSE06": {"start": [{"atom": "H267", "bonds_angstrom": {"H268": 0.776}}, {"atom": "H268", "bonds_angstrom": {"H267": 0.776}}, {"atom": "Ga86", "bonds_angstrom": {"N101": 1.919, "N70": 1.929, "N73": 1.963}, "bond_angles_degrees": [106.0, 113.4, 116.0]}, {"atom": "Ga83", "bonds_angstrom": {"N98": 1.919, "N65": 1.93, "N71": 1.963}, "bond_angles_degrees": [106.8, 112.6, 115.8]}, {"atom": "Ga80", "bonds_angstrom": {"N95": 1.949, "N67": 1.984, "N64": 1.985}, "bond_angles_degrees": [104.7, 106.3, 107.2]}, {"atom": "Ga53", "bonds_angstrom": {"N35": 1.879, "N41": 1.892, "N38": 1.897}, "bond_angles_degrees": [118.0, 118.7, 120.5]}], "end": [{"atom": "H267", "bonds_angstrom": {"Ga53": 1.704, "Ga86": 1.723}, "bond_angles_degrees": [151.0]}, {"atom": "H268", "bonds_angstrom": {"Ga80": 1.698, "Ga83": 1.72}, "bond_angles_degrees": [156.9]}, {"atom": "Ga86", "bonds_angstrom": {"H267": 1.723, "N70": 1.906, "N73": 1.911, "N101": 1.947}, "bond_angles_degrees": [92.4, 96.3, 112.7, 113.9, 114.7, 124.8]}, {"atom": "Ga83", "bonds_angstrom": {"H268": 1.72, "N65": 1.909, "N98": 1.919, "N71": 1.939}, "bond_angles_degrees": [93.2, 94.6, 110.9, 112.6, 117.9, 126.4]}, {"atom": "Ga80", "bonds_angstrom": {"H268": 1.698, "N95": 1.907, "N64": 1.908, "N67": 1.929}, "bond_angles_degrees": [93.8, 94.8, 111.3, 112.7, 115.0, 127.8]}, {"atom": "Ga53", "bonds_angstrom": {"H267": 1.704, "N41": 1.91, "N35": 1.915, "N38": 1.918}, "bond_angles_degrees": [89.9, 110.2, 111.4, 112.0, 115.4, 116.4]}]}, "near_atoms_in_HSE06_angstrom": {"start": {"H268": [0.11, 0.49, -0.33], "H267": [0.28, 1.1, -0.78], "Ga83": [-1.47, 0.96, 1.09], "Ga53": [-0.07, -0.29, -2.15], "Ga86": [1.7, 0.18, 1.11], "Ga80": [-0.51, -1.97, 1.0], "N71": [-0.99, 2.7, 0.32], "N73": [2.1, 1.93, 0.32], "N38": [-1.47, 0.98, -2.37], "N35": [-0.53, -2.11, -2.18], "N41": [1.73, 0.2, -2.44], "N70": [2.95, -1.06, 0.32], "N65": [-3.16, 0.45, 0.3], "Ga58": [2.13, 1.96, -1.67], "Ga56": [-1.0, 2.75, -1.68], "N67": [0.76, -3.35, 0.36], "N101": [1.63, 0.2, 3.03], "Ga87": [0.78, 3.23, 1.0], "N98": [-1.42, 0.96, 3.01], "N64": [-2.29, -2.58, 0.37], "Ga55": [2.98, -1.06, -1.64], "N95": [-0.56, -2.07, 2.95], "Ga113": [-0.14, -0.33, 3.71], "Ga78": [-3.65, -1.32, 0.98], "N42": [0.78, 3.22, -2.31], "Ga23": [-1.45, 0.95, -4.32], "Ga20": [-0.53, -2.17, -4.14], "Ga84": [-2.29, 4.0, 1.0], "Ga89": [3.87, 2.48, 0.96], "Ga26": [1.67, 0.14, -4.45], "Ga115": [2.98, -1.11, 3.58], "N8": [-0.15, -0.41, -4.8], "Ga110": [-3.21, 0.46, 3.63], "Ga81": [-4.5, 1.74, 0.92], "Ga109": [-2.35, -2.58, 3.49]}, "top, those over 0.1 Å from the start": {"H268": [0.0, 0.0, 0.0], "H267": [0.27, 0.59, -0.65], "Ga86": [1.79, 0.22, 1.14]}, "end, those over 0.1 Å from the start": {"H268": [-0.86, -0.54, 0.88], "H267": [0.56, -0.01, -0.2], "Ga83": [-1.59, 1.0, 1.09], "Ga53": [0.03, -0.25, -1.8], "Ga86": [1.81, 0.27, 0.95], "Ga80": [-0.67, -2.22, 1.08], "N73": [2.14, 2.03, 0.28], "N38": [-1.39, 0.95, -2.26], "N101": [1.58, 0.19, 2.88], "N64": [-2.39, -2.66, 0.37], "Ga23": [-1.39, 0.92, -4.23], "Ga20": [-0.5, -2.1, -4.06]}}, "other_routes_in_r²SCAN": ["Its top lies 0.12 eV over the given one's."], "run_times": ["r²SCAN relaxation in our DFT code (266 atoms): 59 s on 16 vCPUs (AMD EPYC).", "r²SCAN single point with a search for lower states in our DFT code, 4 runs (266 to 267 atoms): 203 to 338 s each on 16 vCPUs (AMD EPYC, Intel Xeon).", "sketches of the reaction's routes from a model of springs: 4 s on 2 vCPUs (AMD EPYC).", "searches for saddles and their ends with a learned potential, and not DFT (267 atoms): 49 s on one shared H100.", "r²SCAN single point in our DFT code, 3 runs (267 atoms): 50 to 215 s each on 16 vCPUs (AMD EPYC, Intel Xeon).", "r²SCAN relaxation of a reaction's end in our DFT code, 6 runs (267 atoms): 108 to 170 s each on 16 vCPUs (Intel Xeon, Intel Xeon 6975P-C).", "r²SCAN elastic band in our DFT code, 2 runs (267 atoms): 1,493 to 1,834 s each on 16 vCPUs (AMD EPYC, Intel Xeon).", "HSE06 relaxation in our DFT code (266 atoms): 371 s on 16 vCPUs (AMD EPYC).", "HSE06 single point with a search for lower states in our DFT code (266 atoms): 41 s on one H200.", "HSE06 relaxation of a reaction's end in our DFT code, 2 runs (267 atoms): 553 to 593 s each on 16 vCPUs (Intel Xeon).", "HSE06 elastic band in our DFT code (267 atoms): 91 s on one H100.", "HSE06 single point with a search for lower states in our DFT code, 3 runs (267 atoms): 918 to 1,032 s each on 32 vCPUs (AMD EPYC).", "HISS single point with a search for lower states in our DFT code, 3 runs (267 atoms): 1,239 to 2,475 s each on 32 vCPUs (Intel Xeon).", "HISS single point with a search for lower states in our DFT code (266 atoms): 93 s on one H200.", "r²SCAN displacements of hydrogen in our DFT code, 3 runs (267 atoms): 531 to 942 s each on 16 vCPUs (AMD EPYC 9755, Intel Xeon 6975P-C, Intel Xeon Platinum 8488C)."]}